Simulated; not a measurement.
{"formula": "MnGaAlSe4", "space_group": "I-4", "property": "orbital make-up of the electronic states", "method": {"name": "r²SCAN+rVV10, with Löwdin's projections of the states", "program": "our DFT code", "known_error": "In our tests on 61 crystals, our DFT code and VASP agreed within 0.05 eV on a centre and 1 point on a share nine times in ten, but another choice of orbitals often changes a share by 10 to 60% of itself, and typically moves a centre by 0.1 eV, or by 0.3 for an early metal's d and 0.7 for a metal's p."}, "notes": ["Our DFT code projects the states on free atoms' orbitals, made orthogonal by Löwdin's method, and our own script averages over energy, so counts and shares are approximate.", "A shell's centre is the mean energy of the middle 80% of its filled states, over all its element's atoms, and its marks are the means around their 10% and 90% points. Its count includes its share of the bonds, so a formally empty shell has one too.", "The shares of the highest filled and the lowest empty state are means over any states that are degenerate with them. Those within 0.3 eV can differ, since a flatter band nearby can outweigh that state.", "The rest of the states lies in shells that aren't named, such as most elements' outer s, or in no orbital, as between the atoms. Most metals' empty p shells aren't projected on, so their neighbours' counts and shares take in part of that weight.", "These states are calculated without spin–orbit coupling, which would split Se 4p.", "The remaining notes are on the crystal's structure and ground state.", "Without a U, the gap in r²SCAN+rVV10 of a compound with moments on an open d shell can be several times too narrow.", "r²SCAN+rVV10 can choose the wrong magnetic order, or give one to a crystal that really has none."], "values": {"filled_shells": {"Mn 3d": {"electrons_per_atom": 5.3, "centre_eV": -2.56, "lower_mark_eV": -3.7, "upper_mark_eV": -0.8}, "Ga 4s": {"electrons_per_atom": 1.0, "centre_eV": -7.16, "lower_mark_eV": -13.3, "upper_mark_eV": -4.5}, "Ga 4p": {"electrons_per_atom": 1.7, "centre_eV": null, "lower_mark_eV": null, "upper_mark_eV": -1.6}, "Al 3p": {"electrons_per_atom": 1.7, "centre_eV": null, "lower_mark_eV": null, "upper_mark_eV": -1.6}, "Se 4p": {"electrons_per_atom": 4.7, "centre_eV": -2.39, "lower_mark_eV": -5.0, "upper_mark_eV": -0.6}}, "shares_within_0.3_eV_of_the_valence_band_top_percent": {"Se 4p": 77, "Mn 3d": 17, "Al 3p": 2, "Ga 4p": 1, "the rest": 4}, "shares_within_0.3_eV_of_the_conduction_band_bottom_percent": {"Mn 3d": 51, "Ga 4s": 16, "Se 4p": 15, "Al 3p": 4, "Ga 4p": 3, "the rest": 11}, "shares_of_the_highest_filled_state_percent": {"Se 4p": 80, "Mn 3d": 15, "Al 3p": 2, "Ga 4p": 1, "the rest": 3}, "shares_of_the_lowest_empty_state_percent": {"Mn 3d": 43, "Ga 4s": 23, "Se 4p": 20, "Al 3p": 1, "Ga 4p": 1, "the rest": 11}}, "structure": {"cell": {"a": 5.662, "c": 10.784}, "sites": [["Mn", "2a", 0, 0, 0], ["Ga", "2c", 0, 0.5, 0.25], ["Al", "2b", 0, 0, 0.5], ["Se", "8g", 0.2323, 0.2468, 0.6332]], "relaxed_in": "r²SCAN+rVV10", "starting_structure": "a calculated one from the Open Quantum Materials Database"}, "ground_state": {"method": "r²SCAN+rVV10", "program": "our DFT code", "energy_above_hull_meV_per_atom": 1, "magnetic_order": "antiferromagnetic"}, "notes_on_the_results": {"notes": ["Part of Ga 4p lies far down, among the s bands, which pull its lower mark down to −12.7 eV, and can pull its centre too, which comes out at −5.50 eV, so neither is given as a value.", "Part of Al 3p lies far down, among the s bands, which pull its lower mark down to −12.8 eV, and can pull its centre too, which comes out at −5.81 eV, so neither is given as a value.", "Energies are from the valence-band top, and states are counted down to −12 eV, or −17 for Ga 4s, Ga 4p, Al 3p and Se 4p. A shell may have gaps between its marks, so its centre is a mean and needn't be a level. Weight in a distant band can pull a mark far out, and the centre too."]}, "run_times": {"this_property": ["Our DFT code, r²SCAN+rVV10 single point with density of states (14 atoms, 60 k-points, 594-point k-mesh for the density of states, spin-polarised): 4.8 min on 16 vCPUs (AMD EPYC)."]}}